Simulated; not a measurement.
{"formula": "TaMnFe4", "space_group": "F-43m", "property": "orbital make-up of the electronic states", "method": {"name": "r²SCAN, with Löwdin's projections of the states", "program": "our DFT code", "known_error": "In our tests on 61 crystals, our DFT code and VASP agreed within 0.05 eV on a centre and 1 point on a share nine times in ten, but another choice of orbitals often changes a share by 10 to 60% of itself, and typically moves a centre by 0.1 eV, or by 0.3 for an early metal's d and 0.7 for a metal's p."}, "notes": ["Our DFT code projects the states on free atoms' orbitals, made orthogonal by Löwdin's method, and our own script averages over energy, so counts and shares are approximate.", "A shell's centre is the mean energy of the middle 80% of its filled states, over all its element's atoms, and its marks are the means around their 10% and 90% points. Its count includes its share of the bonds, so a formally empty shell has one too.", "Energies are from the Fermi level, and states are counted down to −12 eV, or −17 for Ta 5d. A shell may have gaps between its marks, so its centre is a mean and needn't be a level. Weight in a distant band can pull a mark far out, and the centre too.", "Densities of states are of both spins, and are converged to about 5%, except beside narrow peaks and in dips. Those at the Fermi level are averaged over about 0.1 eV, so beside a steep edge they take in its tail.", "The rest of the states lies in shells that aren't named, such as most elements' outer s, or in no orbital, as between the atoms. Most metals' empty p shells aren't projected on, so their neighbours' counts and shares take in part of that weight.", "These states are calculated without spin–orbit coupling, which would split Ta 5d.", "The remaining notes are on the crystal's structure and ground state.", "The magnetic orders were compared without spin–orbit coupling, which is strong on Ta, and can change which is lowest.", "r²SCAN can give a metal moments that are too large, or that the real one lacks, and can choose the wrong order."], "structure": {"cell": {"a": 6.78}, "sites": [["Ta", "4a", 0, 0, 0], ["Mn", "4c", 0.25, 0.25, 0.25], ["Fe", "16e", 0.6244, 0.6244, 0.6244]], "relaxed_in": "r²SCAN", "starting_structure": "a calculated one from the Alexandria database"}, "values": {"filled_shells": {"Ta 5d": {"electrons_per_atom": 4.1, "centre_eV": -2.6, "lower_mark_eV": -4.7, "upper_mark_eV": -0.9}, "Mn 3d": {"electrons_per_atom": 5.6, "centre_eV": -2.39, "lower_mark_eV": -4.2, "upper_mark_eV": -1.0}, "Fe 3d": {"electrons_per_atom": 6.8, "centre_eV": -2.51, "lower_mark_eV": -4.5, "upper_mark_eV": -0.9}}, "states_at_the_fermi_level_per_eV_per_atom": 0.44, "mean_states_per_eV_per_atom_in_ranges_from_the_fermi_level": {"−1.5 to 0 eV": 1.22, "−0.3 to 0 eV": 0.28, "0 to 0.3 eV": 0.47, "0 to 1.5 eV": 0.72}, "shares_at_the_fermi_level_percent": {"Fe 3d": 61, "Ta 5d": 16, "Mn 3d": 7, "the rest": 17}, "states_at_the_fermi_level_per_eV_per_atom_of_its_element": {"Ta 5d": 0.42, "Mn 3d": 0.18, "Fe 3d": 0.4}}, "ground_state": {"method": "r²SCAN", "program": "our DFT code", "energy_above_hull_meV_per_atom": 0, "magnetic_order": "ferrimagnetic"}, "notes_on_the_results": {"notes": ["Within 1.5 eV of the Fermi level the density of states, per eV and atom and averaged over about 0.1 eV, is highest (2.26) at −1.30 eV. It stays above half of that from −2.43 to −0.68 eV, which reaches beyond those 1.5 eV. Within 1.5 eV of the Fermi level it is lowest (0.22) at −0.20 eV."]}, "run_times": {"this_property": ["Our DFT code, r²SCAN single point with density of states (6 atoms, 9×9×9 k-mesh, 17×17×17 k-mesh for the density of states, spin-polarised): 59 s on 4 vCPUs (AMD EPYC)."]}}